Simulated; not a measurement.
{"formula": "CsBBr4", "space_group": "Cmcm", "property": "refractive index and optical absorption", "method": {"name": "r²SCAN+rVV10 by independent particles, moved to HSE06's gap, without excitons, local fields, phonons or spin–orbit coupling", "program": "dft", "known_error": "In our tests on 54 crystals with direct gaps over 1.2 eV, it missed the refractive index measured below the gap by 3% on average, while Abbe numbers were about a quarter too high, and absorption near the edge was often only half the measured."}, "notes": ["The onsets rest on HSE06's gap, which is too narrow in such halides, and leave out excitons, which lower a real edge and so take back part of that error. In our tests on five, that gap lay from 1.5 eV under the measured edge of absorption to 0.3 above it.", "Coordinates of k are in the reciprocal axes of the conventional cell.", "The remaining notes are on the crystal's structure and ground state.", "The gap of a halide in r²SCAN+rVV10 is typically 25 to 35% too narrow, by our tests."], "caution": "Some of these results are doubtful; see the notes after them.", "values": {"refractive_index_at_long_wavelengths": 1.64, "electronic_permittivity": 2.7, "refractive_index_at_589_nm": 1.67, "refractive_index_at_589_nm_by_polarisation": {"along a": 1.66, "along b": 1.68, "along c": 1.66}, "birefringence_at_long_wavelengths": 0.023, "birefringence_at_589_nm": 0.024, "abbe_number": 40, "onset_of_direct_absorption_at_1_per_μm_eV": 6.2, "onset_above_band_gap_eV": 0.26, "onset_of_direct_absorption_at_10_per_μm_eV": 6.72, "direct_absorption_at_589_nm_per_μm": 0, "efficiency_of_an_ideal_solar_cell_0.5_μm_thick_by_direct_absorption_percent": 0.0}, "structure": {"cell": {"a": 9.995, "b": 8.964, "c": 10.514}, "sites": [["Cs", "4c", 0, 0.2108, 0.25], ["B", "4c", 0, 0.6998, 0.25], ["Br", "8f", 0, 0.1671, 0.5945], ["Br", "8g", 0.1647, 0.568, 0.25]], "relaxed_in": "r²SCAN+rVV10", "starting_structure": "a calculated one, made by putting other elements into a structure from the Materials Project or the Crystallography Open Database and relaxing it with the learned potential PET-OMat"}, "ground_state": {"method": "r²SCAN+rVV10", "program": "dft", "energy_above_hull_meV_per_atom": 58, "magnetic_order": "none"}, "notes_on_the_results": {"notes": ["Every transition is moved up by 0.88 eV, which makes the least direct gap 5.98 eV, as in HSE06. The band gap in HSE06 is 5.94 eV, and without phonons nothing is absorbed between the two.", "The transition across r²SCAN+rVV10's least direct gap, at the zone-boundary point k = (1, 0, 0), is forbidden or nearly so: its Kane energy 2|p|²/m is under 0.01 eV. The first transition at that point whose mean Kane energy is 1 eV or more lies 0.92 eV higher.", "Some polarisation reaches 1 per μm at 6.14 eV, and at 6.29 eV all of them do, a spread of 0.14 eV. By axis, it is first reached at 6.29 eV along a, 6.23 eV along b and 6.14 eV along c.", "Up to 13 eV, the mean ε₂, smoothed by 0.1 eV, has peaks of 3.3 at 8.1 eV, 4.5 at 9.5 eV and 3.7 at 10.8 eV.", "Spin–orbit coupling, which is left out, narrows the band gap by 0.05 eV, and may move the onsets by as much.", "The remaining notes are on the crystal's structure and ground state.", "The crystal lies 58 meV per atom above another structure of this formula, one built by analogy with a form of CsFeI₄, in space group P2_1/c."]}, "run_times": {"this_property": ["HSE06 single point with band energies (12 atoms, 16 k-points, bands at 3 k-points): 9 s on 16 vCPUs (AMD EPYC).", "r²SCAN+rVV10 single point with independent-particle optics (12 atoms, 48 k-points, 24-point k-mesh for the optics, 119 bands, k·p interpolation between the k-points): 88 s on 4 vCPUs (Intel Xeon).", "r²SCAN+rVV10 single point with independent-particle optics (12 atoms, 48 k-points, 1 k-point for the optics, 42 empty bands): 43 s on 4 vCPUs (Intel Xeon).", "Together these used 11 vCPU-minutes."]}}